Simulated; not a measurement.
{"formula": "CaThB8", "space_group": "Cmmm", "property": "relaxed structure and formation energy", "method": {"name": "r²SCAN", "program": "our DFT code", "known_error": "On alloys and other crystals with few anions or none in our tests, it missed measured formation enthalpies by 0.05 eV per atom and volumes by 1.5% on average. Its competing phases and elements may have used any of our builds. Put on one zero, their energies agreed within 0.13 meV per atom in nine of ten, but about one magnetic run in fifty ended in another state."}, "notes": ["A learned potential took the relaxation's first steps, and DFT finished it. No distortion of lower symmetry was looked for, except any that an order of spins or orbitals brings, so the crystal may be unstable against one.", "The values with spin–orbit coupling rest on a further run, with no atom moved. All the others leave it out. In our tests on ThN and ThTe, the coupling raised the formation energy by 0.01 eV per atom in our DFT code, but by 0.06 and 0.03 in VASP.", "The hull is built from a list of measured and predicted phases of these elements, in the same method. Most of those were relaxed by a learned potential and then loosely by DFT, which in a few left the potential's cell as it was.", "In our tests the cohesive energies of Th to Cm missed by up to 1 eV per atom.", "The states at the Fermi level are averaged over about 0.1 eV.", "A label such as B1 counts that element's sites, in the structure's order.", "The formation energy is relative to fcc Ca, fcc Th and α-rhombohedral B.", "Our list of phases has no other structure of this formula, so none was compared.", "Thorium has no stable isotope, so this crystal is radioactive."], "structure": {"cell": {"a": 10.082, "b": 10.282, "c": 4.095}, "sites": [["Ca", "4i", 0, 0.1804, 0], ["Th", "4g", 0.3144, 0, 0], ["B", "4h", 0.0894, 0, 0.5], ["B", "4j", 0, 0.413, 0.5], ["B", "8m", 0.25, 0.25, 0.204], ["B", "8q", 0.143, 0.3175, 0.5], ["B", "8q", 0.1808, 0.1437, 0.5]], "relaxed_in": "r²SCAN", "before_relaxation": {"source": "a guess, made by putting other elements into another crystal's structure, and relaxing or resizing it with learned potentials", "space_group": "Cmmm", "cell": {"a": 10.103, "b": 10.214, "c": 4.07}, "sites": [["Ca", "4i", 0, 0.1823, 0], ["Th", "4g", 0.312, 0, 0], ["B", "4h", 0.0879, 0, 0.5], ["B", "4j", 0, 0.4116, 0.5], ["B", "8m", 0.25, 0.25, 0.2036], ["B", "8q", 0.1435, 0.3169, 0.5], ["B", "8q", 0.1805, 0.145, 0.5]]}}, "values": {"formation_energy_eV_per_atom": -0.566, "energy_above_hull_meV_per_atom": 0, "cohesive_energy_eV_per_atom": 6.32, "band_gap_eV": 0.0, "states_at_fermi_level_per_eV_per_atom": 0.16, "unenhanced_sommerfeld_coefficient_mJ_per_K2_per_mol_of_atoms": 0.38, "density_g_per_cm3": 5.61, "volume_Å3_per_atom": 10.61, "magnetic_order": "none", "formation_energy_with_spin_orbit_eV_per_atom": -0.564, "band_gap_with_spin_orbit_eV": 0.0, "states_at_fermi_level_with_spin_orbit_per_eV_per_atom": 0.16, "dimensions_of_bonding": 3, "is_polar": false, "nearest_neighbours_Å": {"B–B": 1.67, "Ca–B": 2.75, "Th–B": 2.78}, "neighbours": {"Ca": "18 B at 2.75 to 3.15 Å", "Th": "18 B at 2.78 to 3.06 Å, 4 Ca (2 at 3.67 and 2 at 3.78 Å) and 1 Th at 3.74 Å", "B1": "3 B (2 at 1.74 and 1 at 1.80 Å), 4 Ca at 2.91 Å and 2 Th at 3.06 Å", "B2": "3 B (2 at 1.74 and 1 at 1.79 Å), 4 Th at 2.91 Å and 2 Ca at 3.15 Å", "B3": "5 B (1 at 1.67, 2 at 1.76 and 2 at 1.77 Å), 2 Ca at 2.75 Å and 2 Th at 2.78 Å", "B4 and B5": "5 B at 1.74 to 1.83 Å, 2 Th at 2.81 to 2.86 Å and 2 Ca at 2.77 to 2.87 Å"}, "shortest_distances_of_other_pairs_Å": {"Ca–Ca": 3.71}, "lowest_mixture_of_other_formulas": [{"formula": "CaB4", "space_group": "P4/mbm", "share_of_atoms": 0.5, "formation_energy_eV_per_atom": -0.466, "structure_is_from": "the Materials Project"}, {"formula": "ThB4", "space_group": "P4/mbm", "share_of_atoms": 0.5, "formation_energy_eV_per_atom": -0.652, "structure_is_from": "the Materials Project"}], "energy_above_that_mixture_meV_per_atom": -7}, "notes_on_the_results": {"notes": ["The relaxed crystal is itself among the listed phases, one built by analogy with a form of CeThB₈.", "No lower state came from starting with parallel or opposed spins.", "Its electrons could fill whole bands, but these overlap the next by at least 0.81 eV."]}, "run_times": {"relaxation_and_ground_state": ["The learned potential PET-MAD, first guess at the structure, which DFT may not use (20 atoms): 12 s on 4 vCPUs (AMD EPYC).", "Our DFT code, r²SCAN single point, 4 runs (20 atoms): from 19 s (168 k-points, light settings) to 26 s (48 k-points, spin-polarised) on 4 vCPUs (AMD EPYC), summing to 95 s.", "Our DFT code, r²SCAN single point, 8 runs: from 10 s (20 atoms, 168 k-points, spin-polarised, light settings) to 46 s (40 atoms, 96 k-points, spin-polarised, light settings) on 16 vCPUs (Intel Xeon), summing to 2.6 min.", "Our DFT code, r²SCAN relaxation (20 atoms, 180 k-points, 6 steps): 12 s on 16 vCPUs (Intel Xeon).", "Our DFT code, r²SCAN single point with band energies, 4 runs (20 atoms, 216 k-points): from 8 s (bands at 17 k-points) to 57 s (bands at 185 k-points) on 16 vCPUs (Intel Xeon), summing to 1.9 min.", "Our DFT code, r²SCAN single point with density of states (20 atoms, 105 k-points, 840-point k-mesh for the density of states): 8 s on 16 vCPUs (Intel Xeon).", "Our DFT code, r²SCAN+SOC single point with density of states (20 atoms, 105 k-points, 840-point k-mesh for the density of states): 42 s on 16 vCPUs (Intel Xeon).", "Together these used 95 vCPU-minutes."]}}